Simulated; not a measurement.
{"formula": "Sc2Zn16Ga", "space_group": "R3m", "property": "optical response and colour of a metal", "method": {"name": "r²SCAN", "program": "dft", "known_error": "In our tests on 21 metals, its reflectance near 633 nm missed the measured one by 4 percentage points in the median, but by 19 to 28 in copper, TiN and AuAl₂, and in an earlier test by 38 in VN."}, "notes": ["The spectrum is that of independent particles, without local fields or spin–orbit coupling. The free electrons' damping isn't calculated, but taken as 0.1 eV. The transitions between bands are smeared by 0.1 eV, and their lifetimes, which would smooth peaks and dips, are left out.", "A reflectance is a flat surface's at normal incidence, and the colour is that of its mirror reflection in daylight. They and ε are means over polarisations. The film is free-standing and has that mean ε, and the sunlight is AM1.5G. The sphere is far smaller than the wavelength, and a value for a range is a mean over photon energy. The dip is the lowest clear local minimum from 390 to 750 nm, and its place is only rough.", "The lowest plasmon is taken as the first energy at which ε₁ rises through zero with an ε₂ under 2, or under 5 if that zero is sharp. The strongest peak of energy loss can lie far higher. Over 8 eV ε₁ often grazes zero, so the plasmon can be many eV wide, and another zero could have counted. Its energy hasn't been tested against measurement."], "structure": {"cell": {"a": 8.777, "c": 12.814}, "sites": [["Sc", "3a", 0, 0, 0], ["Sc", "3a", 0, 0, 0.3373], ["Zn", "3a", 0, 0, 0.5708], ["Zn", "9b", 0.1623, 0.8377, 0.1559], ["Zn", "9b", 0.1644, 0.8356, 0.5017], ["Zn", "9b", 0.174, 0.826, 0.8476], ["Zn", "18c", 0, 0.3074, 0.6682], ["Ga", "3a", 0, 0, 0.7706]], "relaxed_in": "r²SCAN", "starting_structure": "a calculated one from the Alexandria database"}, "values": {"unscreened_plasma_energy_of_free_electrons_eV": 4.2, "least_unscreened_plasma_energy_over_polarisations_eV": 4.03, "polarisation_of_plasmon_and_onset": "along c", "lowest_plasmon_eV": 12.85, "interband_onset_eV": null, "reflectance_percent": {"450 nm": 65, "550 nm": 61, "633 nm": 59, "650 nm": 59}, "permittivity_at_633_nm": {"ε1": 3.0, "ε2": 30}, "dip_in_reflectance": {"wavelength_nm": 650, "reflectance_percent": 59}, "interband_ε2": {"0.5 eV": 71, "0.75 eV": 65, "1 eV": 50, "1.25 eV": 34, "1.5 eV": 33, "2 eV": 30, "3 eV": 26, "5 eV": 5.0}, "colour_CIELAB": {"L*": 82, "a*": 0, "b*": -4, "C*": 4}, "sunlight_absorbed_by_an_opaque_piece_percent": 36, "daylight_through_a_10_nm_film_percent": 13, "width_of_hyperbolic_range_eV": 0.0, "absorption_of_a_small_sphere_in_water_um2_per_um3": {"400 to 700 nm": 8.3, "700 to 1350 nm": 4.0}, "mean_interband_ε2_from_800_to_2500_nm": 49}, "ground_state": {"method": "r²SCAN", "program": "dft", "energy_above_hull_meV_per_atom": 7, "magnetic_order": "none"}, "notes_on_the_results": {"notes": ["The free electrons' plasma energy is 4.20 eV (4.0 across c and 4.5 along c). The plasmon is given for light polarised along c, where the crystal conducts best. That polarisation's ε₁ first rises through zero at 1.30 eV, but with an ε₂ of 25 that is too damped to count as a plasmon. The lowest zero that is sharp, or has little loss, is the plasmon at 12.85 eV.", "For light polarised along c, the ε₂ of the transitions between bands is already over 1 at 0.3 eV, the lowest energy that is looked at, so no onset is given. A clear window, in which it stays under 1 just above the plasmon, is looked for only where the plasmon lies under 5 eV.", "At 633 nm, depending on the polarisation, it reflects 61% across c and 55% along c, a contrast of 6 points.", "The absorption of a small sphere of it in water has no strong, clear peak between 0.5 and 5 eV, but rises to 48 μm² per μm³ by 5 eV. The sphere's plasmon needs ε₁ near −3.5 and a small ε₂.", "From 2.22 eV to 2.63 eV, ε₁ is negative for one polarisation and positive for another, and that is the widest of several such stretches. But to count as hyperbolic it has to be larger in size than ε₂ in both, and no such range is 0.05 eV wide. Within that stretch it comes nearest at 2.48 eV, where ε is −3.7 + 32i across c and 3.7 + 32i along c."]}, "run_times": {"this_property": ["r²SCAN single point with independent-particle optics (19 atoms, 200 k-points, 211 bands, k·p interpolation between the k-points): 3.8 min on 4 vCPUs (AMD EPYC)."]}}